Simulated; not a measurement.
{"material": "amorphous SiO₂/largely crystalline HfO₂ with an oxide layer of 75% Y and 25% B", "family": "dipole layers between amorphous silica and largely crystalline hafnia", "design": {"dopant": "Y", "codopant": "B", "share": 25}, "added_cations_1e14_per_cm2": {"B": 1.81, "Y": 5.44}, "method": "Learned potentials made this structure. NEP89 quenched the two films, and PET-MAD relaxed them, and then, with every mass set to 25 u, melted the middle of the stack at 5000 K, held it at 3200 K for 4.5 ps, cooled it to 1400 K in 9 ps and then to 100 K, and relaxed it. r²SCAN at 500 eV (PAW, Γ point, dipole correction) then relaxed it for up to 12 steps, towards 0.12 eV/Å. Atoms tagged 0 stayed where the potentials put them, and those tagged 2 moved as one body. The undoped stacks' and crystalline oxides' values were calculated beforehand in the DFT code, with the same PAW files. A threshold shift is the vacuum step of a blank, which is the same stack with a layer of HfO₂, less this stack's.", "check_against_measurements": "This method missed its check: for six elements, differences between mean shifts were 0.32 V off, where 0.25 was allowed and predicting no change gives 0.44. That supports a large change's direction, and not its size. The other quantities are unchecked. No measured shift was compared for B. Measured with Y alone, in other stacks: −0.14 V for 0.1 nm of its oxide, and −0.22 V for 0.7 nm (Zheng et al., IEEE Transactions on Electron Devices, 2022).", "limits": "There is no silicon channel, gate metal or fixed charge, and the layer was put at the interface by hand. The potentials have no explicit long-range electrostatics. PET-MAD's energies favour large dipoles more than r²SCAN's do, so it probably exaggerates differences between layers. The slab's free faces can set its gap. The melt's height is fixed by an assumed volume for each oxide, which the added thickness mostly repeats.", "note": "This is one small glass. Its step scatters from glass to glass by 0.6 to 1.2 V, depending on the layer, so only the mean of many is a prediction. A state's shares are as the DFT code divides it among the atoms, and another division would give other shares.", "zero_of_the_shifts": "The blank only adds HfO₂ to HfO₂, which should shift nothing, yet its vacuum step lies 0.26 ± 0.05 V from that of the stack with no layer, for an unknown cause. So the zero of these shifts is unsure by about that much, and those from the blank were mostly more negative than the measured ones.", "threshold_shift_of_all_cells_V": {"mean": -0.289, "standard_error": 0.069, "cells": 127, "mean_from_the_stack_with_no_layer": -0.021}, "r2SCAN": {"vacuum_step_hafnia_less_silica_eV": -0.887, "slab_gap_eV": 4.45, "highest_filled_state_shares": {"O": 0.94, "Si": 0.0, "Hf": 0.05, "B": 0.0, "Y": 0.0}, "lowest_empty_state_shares": {"O": 0.47, "Si": 0.02, "Hf": 0.28, "B": 0.01, "Y": 0.22}, "threshold_shift_V": -0.613, "largest_force_left_eV_per_angstrom": 0.059, "dopants": {"B": {"effective_coordination_number": 3.41, "oxygen_bond_angstrom": 1.415, "share_of_its_oxygens_on_Si": 0.43, "share_of_its_oxygens_on_Hf": 0.43}, "Y": {"effective_coordination_number": 4.65, "oxygen_bond_angstrom": 2.23, "share_of_its_oxygens_on_Si": 0.5, "share_of_its_oxygens_on_Hf": 0.58}}, "Si_O_Si_bridges": 41, "oxygens_on_one_Si": 14, "O_O_bonds": 0}, "structure_from_the_learned_potentials": {"cell_angstrom": [10.5, 10.5, 29.0], "elements": "O Si O O O O Si O O O Si O O O Si O O Si O Si O Si O O O Si O Si Si O Si Si O O O O Si O O O O O Si O O O O O Si Si Si Si O O O O O O O O Si O O Si Si Si O O Si O Si O O Hf O Hf Hf Hf Hf O Hf O Hf Hf O O Hf O Hf O Hf O Hf O O Hf O O O Hf O Hf O O O O O O O O O O Hf O O O O O O O O O O O Hf Hf Hf O Hf O O Hf O O O O Hf O Hf O Hf O O O O O O O B O Y B Y Y O O O O O Y O Y Y O", "tags": "01010000100110100100010101110100001000111101111011010101101111101001001111221122122112121211222211111221222112212122211112221221111212111222212111111111111111111111", "positions_angstrom": [[2.121, 7.28, 5.138], [6.739, 8.676, 9.79], [10.264, 1.556, 7.873], [3.976, 4.206, 13.296], [2.691, 8.242, 7.627], [8.355, 8.876, 6.692], [4.831, 10.38, 6.022], [0.05, 10.174, 5.912], [4.968, 5.052, 11.036], [6.27, 8.581, 8.26], [0.687, 0.964, 6.649], [4.386, 10.332, 12.215], [1.014, 2.706, 10.101], [10.127, 7.461, 5.509], [0.601, 8.645, 12.999], [0.096, 8.623, 7.925], [5.405, 4.219, 6.288], [5.974, 5.692, 9.968], [1.073, 3.748, 7.478], [0.381, 2.865, 8.632], [3.674, 9.359, 5.443], [8.279, 3.512, 9.863], [3.021, 3.514, 5.615], [8.265, 8.816, 10.392], [0.8, 4.905, 5.154], [2.511, 10.312, 16.668], [6.188, 1.72, 18.079], [4.02, 5.468, 12.272], [0.868, 6.426, 5.722], [7.5, 2.112, 9.599], [1.425, 3.586, 5.902], [3.498, 0.993, 8.244], [4.831, 1.484, 5.548], [4.603, 10.494, 7.614], [7.349, 4.82, 9.987], [6.742, 6.724, 6.531], [9.913, 8.779, 6.463], [4.023, 2.496, 7.846], [3.425, 0.891, 9.858], [1.372, 7.358, 9.832], [7.98, 0.637, 11.715], [7.717, 8.771, 12.958], [6.857, 8.356, 6.774], [2.593, 5.953, 11.718], [0.188, 8.577, 14.579], [9.469, 3.723, 8.824], [6.199, 7.258, 10.402], [1.055, 6.288, 7.34], [1.175, 6.452, 11.163], [7.186, 8.977, 14.495], [1.317, 7.613, 8.23], [8.546, 9.591, 11.811], [0.813, 2.128, 5.499], [10.11, 9.642, 12.164], [2.126, 0.716, 7.392], [3.601, 9.719, 15.614], [0.361, 5.141, 10.738], [6.137, 9.443, 5.778], [5.552, 1.903, 11.211], [0.288, 7.114, 12.395], [4.085, 1.142, 11.363], [0.651, 3.332, 12.775], [9.124, 3.302, 11.287], [5.452, 5.758, 6.901], [6.8, 1.077, 10.642], [3.242, 7.932, 6.11], [4.287, 6.706, 6.294], [6.182, 10.17, 10.124], [4.372, 2.923, 6.303], [5.309, 5.519, 8.508], [0.298, 3.623, 11.27], [5.925, 8.053, 14.808], [7.75, 5.648, 16.558], [9.571, 3.176, 19.708], [2.536, 3.359, 21.841], [4.286, 4.773, 22.327], [2.381, 8.52, 19.645], [9.616, 8.722, 19.743], [4.285, 10.02, 22.34], [6.04, 5.885, 22.047], [5.89, 2.907, 19.756], [9.534, 3.355, 21.845], [0.785, 4.77, 22.327], [2.512, 2.956, 19.807], [0.46, 7.323, 19.383], [2.535, 0.633, 22.044], [7.505, 5.728, 18.622], [4.284, 8.646, 23.812], [8.641, 3.695, 16.439], [7.782, 3.398, 23.8], [6.118, 8.564, 19.653], [9.515, 9.738, 18.008], [9.536, 2.104, 23.429], [2.535, 8.607, 21.857], [4.282, 3.401, 23.798], [0.787, 10.019, 22.34], [7.8, 9.848, 20.197], [1.103, 0.412, 16.054], [4.242, 9.237, 20.087], [9.798, 9.94, 15.976], [9.06, 0.663, 14.459], [7.788, 4.771, 22.33], [0.785, 6.205, 23.858], [0.454, 6.082, 16.502], [4.286, 0.962, 23.857], [6.033, 3.361, 21.843], [6.033, 8.608, 21.857], [0.81, 4.558, 20.174], [7.789, 4.576, 20.232], [0.786, 0.961, 23.859], [0.788, 3.399, 23.798], [9.469, 4.732, 18.266], [2.536, 7.352, 23.436], [0.834, 9.724, 20.272], [7.791, 6.205, 23.86], [9.535, 0.628, 22.049], [6.038, 0.633, 22.046], [4.445, 5.51, 16.266], [2.437, 4.082, 17.982], [4.167, 1.897, 19.898], [2.79, 6.673, 18.791], [9.537, 5.883, 22.042], [9.534, 8.604, 21.855], [4.286, 6.206, 23.856], [4.268, 5.403, 18.208], [7.784, 10.018, 22.342], [6.036, 2.109, 23.427], [7.816, 2.01, 20.077], [0.946, 5.683, 18.367], [8.029, 7.439, 19.473], [0.76, 2.076, 19.514], [2.536, 2.109, 23.426], [4.232, 4.462, 20.134], [2.534, 5.885, 22.042], [6.288, 9.648, 18.038], [5.66, 6.812, 18.766], [7.845, 0.668, 18.524], [7.786, 0.96, 23.862], [9.537, 7.351, 23.436], [0.786, 8.646, 23.812], [6.038, 7.354, 23.438], [6.054, 4.284, 18.242], [7.781, 8.645, 23.814], [2.206, 9.271, 17.836], [3.147, 2.427, 14.558], [4.663, 6.632, 13.169], [2.117, 8.906, 12.767], [8.005, 0.405, 16.469], [7.812, 0.966, 15.176], [8.369, 8.44, 15.479], [5.327, 0.455, 16.578], [3.408, 2.919, 13.34], [9.576, 6.534, 15.016], [4.033, 8.822, 13.594], [7.516, 2.373, 15.211], [8.425, 4.753, 14.318], [6.666, 0.058, 14.641], [3.25, 1.184, 17.183], [3.202, 2.246, 12.158], [1.853, 2.671, 16.169], [10.3, 3.232, 15.55], [5.927, 5.821, 14.907], [9.183, 2.795, 13.548], [9.004, 2.294, 17.876]]}, "structure_after_r2SCAN": {"cell_angstrom": [10.5, 10.5, 29.0], "elements": "O Si O O O O Si O O O Si O O O Si O O Si O Si O Si O O O Si O Si Si O Si Si O O O O Si O O O O O Si O O O O O Si Si Si Si O O O O O O O O Si O O Si Si Si O O Si O Si O O Hf O Hf Hf Hf Hf O Hf O Hf Hf O O Hf O Hf O Hf O Hf O O Hf O O O Hf O Hf O O O O O O O O O O Hf O O O O O O O O O O O Hf Hf Hf O Hf O O Hf O O O O Hf O Hf O Hf O O O O O O O B O Y B Y Y O O O O O Y O Y Y O", "tags": "01010000100110100100010101110100001000111101111011010101101111101001001111221122122112121211222211111221222112212122211112221221111212111222212111111111111111111111", "positions_angstrom": [[2.121, 7.28, 5.138], [6.695, 8.693, 9.8], [10.264, 1.556, 7.873], [3.882, 4.182, 13.248], [2.691, 8.242, 7.627], [8.355, 8.876, 6.692], [4.831, 10.38, 6.022], [0.05, 10.174, 5.912], [4.906, 5.076, 11.021], [6.27, 8.581, 8.26], [0.687, 0.964, 6.649], [4.308, 10.297, 12.192], [0.98, 2.712, 10.114], [10.127, 7.461, 5.509], [0.496, 8.639, 13.011], [0.096, 8.623, 7.925], [5.405, 4.219, 6.288], [5.944, 5.703, 9.977], [1.073, 3.748, 7.478], [0.381, 2.865, 8.632], [3.674, 9.359, 5.443], [8.246, 3.522, 9.858], [3.021, 3.514, 5.615], [8.217, 8.844, 10.396], [0.8, 4.905, 5.154], [2.358, 10.319, 16.65], [5.997, 1.699, 18.062], [3.949, 5.465, 12.262], [0.868, 6.426, 5.722], [7.426, 2.141, 9.608], [1.425, 3.586, 5.902], [3.498, 0.993, 8.244], [4.831, 1.484, 5.548], [4.603, 10.494, 7.614], [7.329, 4.843, 10.002], [6.742, 6.724, 6.531], [9.913, 8.779, 6.463], [4.023, 2.496, 7.846], [3.392, 0.883, 9.848], [1.357, 7.357, 9.828], [7.908, 0.66, 11.721], [7.62, 8.786, 12.946], [6.857, 8.356, 6.774], [2.519, 5.968, 11.74], [0.051, 8.563, 14.578], [9.442, 3.703, 8.813], [6.161, 7.271, 10.403], [1.055, 6.288, 7.34], [1.11, 6.461, 11.16], [7.065, 8.994, 14.474], [1.317, 7.613, 8.23], [8.47, 9.614, 11.821], [0.813, 2.128, 5.499], [10.029, 9.663, 12.183], [2.126, 0.716, 7.392], [3.454, 9.717, 15.601], [0.314, 5.141, 10.726], [6.137, 9.443, 5.778], [5.48, 1.895, 11.241], [0.192, 7.129, 12.358], [4.018, 1.121, 11.366], [0.581, 3.353, 12.792], [9.08, 3.305, 11.282], [5.452, 5.758, 6.901], [6.733, 1.096, 10.648], [3.242, 7.932, 6.11], [4.287, 6.706, 6.294], [6.13, 10.19, 10.107], [4.372, 2.923, 6.303], [5.309, 5.519, 8.508], [0.25, 3.627, 11.278], [5.813, 8.064, 14.805], [7.594, 5.648, 16.544], [9.385, 3.137, 19.699], [2.333, 3.281, 21.828], [4.084, 4.695, 22.314], [2.188, 8.489, 19.622], [9.417, 8.691, 19.728], [4.083, 9.942, 22.327], [5.838, 5.807, 22.034], [5.706, 2.877, 19.739], [9.332, 3.277, 21.832], [0.583, 4.692, 22.314], [2.332, 2.914, 19.79], [0.253, 7.308, 19.301], [2.333, 0.555, 22.031], [7.318, 5.696, 18.619], [4.082, 8.568, 23.799], [8.496, 3.697, 16.44], [7.58, 3.319, 23.787], [5.925, 8.535, 19.635], [9.333, 9.736, 18.002], [9.334, 2.026, 23.416], [2.333, 8.529, 21.844], [4.08, 3.323, 23.785], [0.584, 9.94, 22.327], [7.598, 9.808, 20.182], [0.953, 0.416, 16.031], [4.047, 9.19, 20.084], [9.639, 9.958, 15.977], [8.935, 0.685, 14.465], [7.585, 4.693, 22.317], [0.583, 6.127, 23.845], [0.294, 6.026, 16.485], [4.084, 0.884, 23.844], [5.831, 3.282, 21.83], [5.831, 8.53, 21.844], [0.616, 4.518, 20.158], [7.583, 4.527, 20.217], [0.584, 0.882, 23.846], [0.586, 3.321, 23.785], [9.282, 4.71, 18.267], [2.334, 7.274, 23.423], [0.635, 9.671, 20.262], [7.589, 6.126, 23.848], [9.333, 0.55, 22.036], [5.836, 0.555, 22.034], [4.295, 5.503, 16.252], [2.264, 4.055, 17.96], [3.984, 1.862, 19.892], [2.601, 6.642, 18.783], [9.335, 5.805, 22.03], [9.332, 8.526, 21.842], [4.084, 6.128, 23.843], [4.087, 5.382, 18.194], [7.582, 9.94, 22.329], [5.834, 2.03, 23.414], [7.63, 1.959, 20.066], [0.768, 5.642, 18.362], [7.832, 7.403, 19.462], [0.572, 2.045, 19.495], [2.334, 2.031, 23.413], [4.037, 4.418, 20.108], [2.332, 5.807, 22.029], [6.099, 9.626, 18.023], [5.471, 6.78, 18.767], [7.651, 0.639, 18.512], [7.584, 0.881, 23.849], [9.335, 7.273, 23.423], [0.584, 8.568, 23.799], [5.835, 7.276, 23.425], [5.873, 4.258, 18.224], [7.579, 8.567, 23.801], [2.058, 9.28, 17.823], [3.046, 2.426, 14.539], [4.588, 6.618, 13.172], [2.016, 8.895, 12.795], [7.824, 0.408, 16.452], [7.669, 0.983, 15.156], [8.238, 8.459, 15.469], [5.186, 0.447, 16.541], [3.308, 2.904, 13.315], [9.434, 6.532, 15.014], [3.932, 8.807, 13.596], [7.384, 2.388, 15.193], [8.302, 4.766, 14.29], [6.54, 0.071, 14.595], [3.098, 1.196, 17.151], [3.106, 2.206, 12.147], [1.727, 2.691, 16.13], [10.158, 3.219, 15.552], [5.811, 5.82, 14.932], [9.09, 2.82, 13.56], [8.796, 2.293, 17.864]]}, "run_times": ["melt and quench of 2 cells with the learned potential PET-MAD, 64 runs (164 atoms): 1,966 to 5,581 s each on 4 vCPUs (AMD EPYC, Intel Xeon).", "r²SCAN relaxation, 127 runs (164 atoms): 121 to 955 s each on 16 vCPUs (AMD EPYC, Intel Xeon).", "HSE06 single point, 4 runs (164 atoms): 541 to 671 s each on 16 vCPUs (AMD EPYC)."]}